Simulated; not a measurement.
{"molecule": "TiCl4(OMe2)", "what": "The cross section and rate for the ionisation of tetrachloro(dimethyl ether)titanium by electrons, with its polarisability, in the gas", "formula": "C2H6Cl4OTi", "ligands": {"OMe2": "dimethyl ether"}, "about": "Each species is calculated as one molecule in vacuum, in its lowest form found. Molecules are chosen to fill series, and some have never been made.", "series": ["The ions of MCl4(OMe2), in the gas", "The ions of Ti(OMe2)X4, in the gas", "The ions of TiCl4L (L neutral), in the gas"], "method": {"structure": "The lowest form found of the neutral, a singlet, from starts that the learned potential OrbMol-v2 proposed. It was relaxed in ωB97X-D3(BJ), in PySCF.", "cross_section": "The binary-encounter-Bethe (BEB) model of Kim and Rudd (Phys. Rev. A 50, 3954), a formula with no fitted constant, on the binding and kinetic energies of Hartree–Fock orbitals from PySCF 2.15.1. Those are in def2-TZVP. The level with the largest share (92%) of the orbital that ωB97X-D3(BJ)'s ion lacks is moved to ωB97M-V's vertical ionisation energy, as is any that lies above that, and the others keep Hartree–Fock's energies, which are often too deep. The rates depend strongly on those levels, so they're rougher than the peak. It's the total over all the ions that a collision gives, but leaves out excitation followed by autoionisation. Orbitals of like energies are listed together. Atoms beyond Ne have that basis uncontracted, and SBKJC core potentials, after Huo and Kim (Chem. Phys. Lett. 319, 576). Ionisation from those cores is left out.", "on_G₀W₀'s_levels": "The same sum, on ωB97X-D3(BJ)'s orbitals in that basis, with their binding energies from PySCF's G₀W₀ (density-fitted, by analytic continuation), and with no level moved. Each estimates a band of the photoelectron spectrum, without spin–orbit coupling, though beyond about 20 eV a real band often breaks up into satellites. Levels that DFT puts deeper than 40 eV only keep DFT's energies, and are marked so. A level's make-up is Löwdin's, in the free atoms' orbitals.", "dipole_and_polarisability": "ωB97M-V without its VV10 term, in PySCF, with all electrons in x2c-TZVPPall and diffuse functions. The polarisability is the electronic part alone, from the dipole in small static fields."}, "checks_against_measurements": ["On 1 measured peak cross section of a transition metal's compound, BEB on Hartree–Fock's levels is off by 0.30 Å² (2.0%), but that is too few to judge. BEB on G₀W₀'s levels is off by 9.7%.", "The rates, and the cross sections away from the peak, aren't checked.", "On 23 measured first photoelectron bands of transition metals' compounds (mostly closed shells), G₀W₀ is off by a mean of 0.25 eV (2.6%) and at most 0.7 eV, which passes the limit of 5% that was set beforehand. Their deeper levels aren't checked.", "On 16 measured polarisabilities (of hydrides, halides, three metallocenes and OsO4), ωB97M-V is off by a mean of 0.31 Å³ (3.6%), which passes the limit of 6% that was set beforehand, as do its trends. It had no case like this one, so this counts as unchecked."], "vertical_ionisation_energy_eV": {"ωB97M-V": 10.79, "PBE0-D3(BJ)": 10.4, "r²SCAN-D4": 10.04, "B2GP-PLYP-D3(BJ)": 10.68}, "Hartree–Fock_orbitals_[binding_eV,kinetic_eV,electrons]": [[11.9, 25.3, 4, "moved to the ionisation energy"], [12.4, 24.0, 2], [12.6, 29.7, 2], [13.1, 37.2, 2], [13.3, 24.1, 2], [13.6, 30.8, 2], [13.8, 23.9, 2], [13.9, 27.4, 2], [14.3, 32.0, 6], [14.8, 30.8, 2], [15.4, 36.5, 2], [15.6, 32.5, 2], [16.1, 28.1, 2], [18.7, 43.6, 2], [19.5, 37.5, 4], [25.2, 42.1, 2], [27.5, 40.4, 2], [29.2, 16.5, 6], [29.8, 14.7, 2], [39.1, 68.4, 2], [54.9, 66.8, 6], [85.5, 37.8, 2], [307.8, 436.0, 4], [561.5, 794.4, 2]], "BEB_cross_section_Å²": {"12 eV": 0.306, "15 eV": 2.09, "20 eV": 7.11, "30 eV": 14.2, "50 eV": 20.3, "70 eV": 21.7, "100 eV": 21.3, "200 eV": 17.0, "500 eV": 9.98, "1000 eV": 6.06}, "its_peak": {"eV": 76, "Å²": 21.8}, "BEB_rate_coefficient_for_Maxwellian_electrons_m³_per_s": {"kT = 2 eV": {"value": 3.1e-16, "with_the_methods'_highest_and_lowest_ionisation_energies": [3.1e-16, 4e-16]}, "kT = 3 eV": {"value": 3.1e-15, "with_the_methods'_highest_and_lowest_ionisation_energies": [3.1e-15, 3.7e-15]}, "kT = 5 eV": {"value": 2.4e-14, "with_the_methods'_highest_and_lowest_ionisation_energies": [2.4e-14, 2.6e-14]}, "kT = 10 eV": {"value": 1.4e-13, "with_the_methods'_highest_and_lowest_ionisation_energies": [1.4e-13, 1.5e-13]}}, "on_G₀W₀'s_levels": {"G₀W₀_levels_[binding_eV,kinetic_eV,electrons,make-up]": [[11.0, 25.9, 4, "98% Cl 3p"], [11.4, 46.8, 2, "44% O 2p, 37% Cl 3p"], [11.5, 24.3, 2, "99% Cl 3p"], [11.8, 34.8, 2, "70% Cl 3p"], [12.3, 25.9, 4, "85% Cl 3p"], [12.7, 26.7, 4, "78% Cl 3p"], [13.0, 34.4, 6, "77% Cl 3p"], [13.4, 35.1, 2, "68% Cl 3p"], [14.1, 36.2, 2, "29% Cl 3p, 22% O 2p"], [14.6, 32.5, 2, "48% C 2p, 32% H 1s"], [15.2, 28.6, 2, "59% C 2p, 36% H 1s"], [17.3, 44.6, 2, "39% C 2p, 36% O 2p"], [17.6, 35.5, 4, "42% C 2p, 32% O 2p"], [22.4, 43.3, 2, "35% H 1s, 34% C 2s"], [24.4, 41.9, 2, "46% C 2s, 27% H 1s"], [24.6, 16.8, 6, "92% Cl 3s"], [25.0, 14.9, 2, "83% Cl 3s"], [33.2, 68.5, 2, "61% O 2s"], [46.9, 65.6, 6, "98% Ti 3p", "DFT's"], [72.3, 37.2, 2, "98% Ti 3s", "DFT's"], [281.6, 435.6, 4, "99% C 1s", "DFT's"], [525.0, 793.9, 2, "100% O 1s", "DFT's"]], "BEB_cross_section_Å²": {"12 eV": 0.353, "15 eV": 3.34, "20 eV": 9.17, "30 eV": 17.2, "50 eV": 23.6, "70 eV": 25.0, "100 eV": 24.2, "200 eV": 19.1, "500 eV": 11.1, "1000 eV": 6.73}, "its_peak": {"eV": 73, "Å²": 25.0}, "BEB_rate_coefficient_for_Maxwellian_electrons_m³_per_s": {"kT = 2 eV": 4.4e-16, "kT = 3 eV": 4.3e-15, "kT = 5 eV": 3.1e-14, "kT = 10 eV": 1.7e-13}, "agreement": "Its first level, at 10.96 eV, is 1% above ωB97M-V's vertical ionisation energy without its spin–orbit shift. Its peak is 15% above that on Hartree–Fock's levels, and its rate at kT = 3 eV is 37% above theirs."}, "in_ωB97M-V": {"dipole_moment_D": 4.82, "mean_polarisability_Å³": 18.8}, "atoms_in_ωB97X-D3(BJ)_Å": "Ti 0.000 0.000 0.000; Cl 0.516 -0.752 -1.990; Cl -0.593 2.108 0.269; Cl 2.041 0.248 0.726; Cl -0.617 -1.517 1.454; C -2.511 0.494 -1.986; O -2.169 -0.149 -0.750; C -3.232 0.014 0.198; H -2.614 1.580 -1.830; H -1.709 0.293 -2.703; H -3.458 0.074 -2.359; H -2.966 -0.542 1.102; H -3.365 1.082 0.436; H -4.161 -0.396 -0.230", "run_times": ["ωB97X-D3(BJ) relaxations of a neutral species, with its vibrations, and its single points in four functionals and with spin–orbit coupling, and its ions at that structure, its Hartree–Fock orbitals and its dipole in small fields, in PySCF (14 atoms): 1,372 s on 8 vCPUs (AMD EPYC).", "ωB97X-D3(BJ) single points of a neutral and its cation, with the neutral's Hartree–Fock orbitals and G0W0 levels, in PySCF (14 atoms): 288 s on 8 vCPUs (AMD EPYC)."]}